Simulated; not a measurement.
{"formula": "YPdBi", "space_group": "F-43m", "property": "point defect", "of": {"defect": "Te on Bi's site"}, "method": {"name": "DD-RSH-CAM supercell at one k-point, with the atoms held where r²SCAN left them after a search in PBEsol, and corrected for its size", "program": "VASP 6.6.1, with our DFT code for the band gap and the permittivities, and pydefect 0.10.1 for the correction", "known_error": "Seventeen donors' levels were 0.19 eV from measured ones on average, but the six deeper than 0.1 eV were 0.4 off and the worst 1.7."}, "notes": ["Those differ slightly, which adds to the error of any difference between the runs, and can by itself fail a check.", "Charges from +1 to −1 were calculated, in a supercell of 48 atoms whose images lie 11.6 Å apart. There, at one mean-value k-point, away from Γ, VASP relaxed eight defect structures with PBEsol, and then, with r²SCAN, the best at each charge that the defect held. A relaxation stops, often at its first step in the second functional, once it is predicted to gain under 4 meV more in the first or 8 meV in the second, and that gain is counted. One that runs out of steps may have up to 50 meV left. The size correction (after Kumagai and Oba) uses a static permittivity of 19.9, from our DFT code's perturbation theory with r²SCAN. That functional gives this crystal a direct gap of only 0.18 eV, so the permittivity is a rough one, from a coarse k-mesh that avoids the points of high symmetry.", "Only the nearest neighbours are listed, so longer bonds may be left out.", "The remaining notes are on the crystal's structure and ground state.", "The ground state's two gaps alone don't show whether spin–orbit coupling has inverted the bands.", "Without spin–orbit coupling, the gap in r²SCAN of a compound of Pb, Bi or Po can be far wider than the real one, as it is in PbTe and Bi₂Te₃.", "With spin–orbit coupling a gap in r²SCAN is usually too narrow, unless the bands are inverted, so it needn't be nearer the real one than the gap without."], "caution": "Some of these results are doubtful; see the notes after them.", "structure": {"cell": {"a": 6.686}, "sites": [["Y", "4a", 0, 0, 0], ["Pd", "4c", 0.25, 0.25, 0.25], ["Bi", "4b", 0.5, 0.5, 0.5]], "relaxed_in": "r²SCAN", "starting_structure": "a calculated one from the Materials Project"}, "values": {"host_band_gap_eV": 0.1, "stable_charges": [1, 0], "transition_levels": [{"charges": "+1/0", "above_valence_band_eV": 0.08, "below_conduction_band_eV": 0.02, "kind": "shallow donor"}]}, "ground_state": {"method": "r²SCAN", "program": "our DFT code", "energy_above_hull_meV_per_atom": 0, "magnetic_order": "none"}, "notes_on_the_results": {"notes": ["VASP then ran DD-RSH-CAM on two of the defect's structures and on the perfect cell, with the atoms held. Those are the states that were stable in r²SCAN or might become so, and the hybrid hasn't tested any other charge. The valence-band top is the perfect cell's highest level, moved by r²SCAN's step from its k-point to the true top, and the gap of 0.1 eV is DD-RSH-CAM's by our DFT code. These values leave out spin–orbit coupling, which narrows the ground state's gap by 0.12 eV. DD-RSH-CAM's share of exact exchange falls from 100% at short range to 4% at long range, which is the inverse of the crystal's electronic permittivity, and is half way between at 0.4 Å. Where a band edge is made of d levels whose shell isn't full, DD-RSH-CAM's gap can be far too wide: by 1 to 3 eV in the monoxides from MnO to NiO (Liu et al., 2020, J. Phys.: Condens. Matter 32, 015502). In our tests it is 0.7 eV too wide in TiO₂, whose shell is empty, and in LiCoO₂, whose cobalt has no moment, it is 6.5 eV where HSE06 gives 4.2.", "As the Fermi level rises through the gap, the defect's charge goes from +1 to 0. (+1/0) is shallow: no deeper state of its electron was found, and a hydrogen-like model with a calculated band mass of 0.6 free-electron masses binds it by roughly 0.021 eV. No negative state was found to be stable in the gap.", "Counting from the valence-band top, the study from r²SCAN's energies, in HSE06's gap of 0.3 eV, has (+1/0) shallow, about 0.021 eV from the conduction-band bottom by a hydrogen-like model.", "At a charge of +1, it has 4 Pd at 2.85 Å and 6 Y at 3.36 Å, where Bi had 4 Pd at 2.90 Å and 6 Y at 3.34 Å.", "In DD-RSH-CAM some of the charge is in a band at a charge of 0, so that state is left out.", "This method can miss carriers that trap themselves on low-spin Co in its oxides, so it may miss one on Pd here, and a shallow level may in truth be deep. At a charge of −1 the extra electrons spread widely from each of the search's usual starting structures that settled in PBEsol, whose conduction band lies too low. So four distorted starting structures were relaxed again at a k-point where that band lies 0.57 eV higher. None gave a settled structure with those electrons localised in the gap. A DX centre isn't ruled out.", "These further numbers aren't settled. A state at a charge of 0 isn't counted, since some of the charge is in a band. If it is counted, then by DD-RSH-CAM's own states, at +1 and 0, (+1/0) lies 0.01 eV inside the valence band, and the charge is 0 throughout the gap. The energy of so spread an electron depends on the cell. At its one k-point, the perfect crystal's lowest empty level lies 0.08 eV above the conduction-band bottom, and the electron gains up to 0.08 eV by exchange with itself.", "A shallow level's depth isn't the hybrid's own, since the model takes its mass and permittivity from the study in r²SCAN. The level (+1/0) lies so near the valence-band top that the charge +1 may not be stable."]}, "run_times": {"this_property": ["Our DFT code, r²SCAN DFPT permittivity and Born charges with their ground state (3 atoms, 8×8×8 k-mesh, 13×13×13 k-mesh for the density and further k-points of its own for the field's response): 25 s on 4 vCPUs (AMD EPYC).", "Our DFT code, RPA@r²SCAN dielectric matrix at one q-point with its ground state (3 atoms, 2×2×2 k-mesh, 671 empty bands, 150 eV screening cutoff): 6 s on 4 vCPUs (AMD EPYC).", "Our DFT code, DD-RSH-CAM single point (3 atoms, 6×6×6 k-mesh): 11 s on 16 vCPUs (AMD EPYC).", "Our DFT code, DD-RSH-CAM's screened stand-in single point with band energies, 4 runs (3 atoms, 6×6×6 k-mesh): from 20 s (bands at 1 k-point) to 26 s (bands at 2 k-points) on 16 vCPUs (AMD EPYC), summing to 90 s.", "Our DFT code, r²SCAN single point (3 atoms, 5×5×5 k-mesh): 5 s on 4 vCPUs (AMD EPYC).", "Our DFT code, HSE06 single point with band energies, 4 runs (3 atoms, 6×6×6 k-mesh): from 14 s (bands at 1 k-point) to 19 s (bands at 2 k-points) on 16 vCPUs (AMD EPYC), summing to 68 s.", "Our DFT code, r²SCAN single point with band energies (3 atoms, 6×6×6 k-mesh, bands at 4 k-points): 6 s on 4 vCPUs (AMD EPYC).", "Our DFT code, r²SCAN DFPT permittivity and Born charges with their ground state (3 atoms, 5×5×5 k-mesh): 35 s on 4 vCPUs (AMD EPYC).", "Our DFT code, r²SCAN DFPT Γ-point phonons with their ground state (3 atoms, 5×5×5 k-mesh): 47 s on 4 vCPUs (AMD EPYC).", "pydefect, finite-size charge corrections, 8 runs: 2 to 3 s each on 4 vCPUs (Intel Xeon), summing to 20 s.", "Its runs, timed or not, include those on the perfect crystal, and the semilocal search for the defect's structures."]}}